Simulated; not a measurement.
{"formula": "Fr2BiCuCl6", "space_group": "Fm-3m", "property": "effective masses", "method": {"name": "r²SCAN+rVV10 without spin–orbit coupling or phonons, as the bare bands' conductivity masses, averaged over each edge's carriers at 300 K", "program": "The DFT code and BoltzTraP2 26.3.1", "known_error": "Without spin–orbit coupling, masses in compounds of Tl, Pb, Bi, Po or At can be far off, and in our tests on two lead chalcogenides were about four times the measured ones or more."}, "notes": ["The distance to the next band is the least at one k-point, among the states within 0.1 eV of the edge.", "Spin–orbit coupling on its heavy atoms can change the masses markedly.", "The remaining notes are on the crystal's structure and ground state.", "Nearly all the compounds of Fr from which the hull is built are copies of like elements' compounds, so a missing competing phase is likelier than usual.", "r²SCAN binds monovalent Cu in halides too weakly against divalent Cu and the metal, by 0.3 to 0.5 eV for each Cu atom in our tests against measurement. So it makes the real CuCl, CuBr and CuI unstable, and halides with less Cu too stable.", "r²SCAN+rVV10 puts Cu's and Ag's filled d levels too high, so such a compound's gap is typically 1 to 2 eV too narrow, and can close.", "With spin–orbit coupling a gap in r²SCAN+rVV10 is usually too narrow, so it needn't be nearer the real one than the gap without."], "caution": "Some of these results are doubtful; see the notes after them.", "values": {"electron_mass_mₑ": 0.4, "electron_density_of_states_mass_mₑ": 1.0, "effective_density_of_conduction_states_at_300_K_per_cm3": 2.6e+19, "conduction_bottom_at": "L", "distance_to_the_next_conduction_band_eV": 1.74, "hole_mass_mₑ": 0.61, "hole_density_of_states_mass_mₑ": 1.7, "effective_density_of_valence_states_at_300_K_per_cm3": 5.5e+19, "valence_top_at": "X", "distance_to_the_next_valence_band_eV": 0.24}, "structure": {"cell": {"a": 10.466}, "sites": [["Fr", "8c", 0.25, 0.25, 0.25], ["Bi", "4a", 0, 0, 0], ["Cu", "4b", 0.5, 0.5, 0.5], ["Cl", "24e", 0.2606, 0, 0]], "relaxed_in": "r²SCAN+rVV10", "starting_structure": "a guess, made by putting other elements into another crystal's structure, with its cell estimated from like compounds, by learned potentials and a fit to DFT's volumes"}, "ground_state": {"method": "r²SCAN+rVV10", "program": "dft", "energy_above_hull_meV_per_atom": 4, "magnetic_order": "none"}, "notes_on_the_results": {"notes": ["With spin–orbit coupling the conduction bottom is at Γ, so the electrons' masses may differ from these."]}, "run_times": {"this_property": ["r²SCAN+rVV10 single point with band energies (10 atoms, 3×3×3 k-mesh, bands at 16 k-points): 24 s on 4 vCPUs (Intel Xeon).", "r²SCAN+rVV10 single point with band energies, 5 runs (10 atoms, 3×3×3 k-mesh): from 15 s (bands at 95 k-points) to 28 s (bands at 320 k-points) on 16 vCPUs (Intel Xeon), summing to 1.8 min.", "BoltzTraP2, band interpolation and Boltzmann transport (10 atoms, 3 bands, 373 irreducible k-points): 9 s on 4 vCPUs (AMD EPYC).", "Together these used 30 vCPU-minutes."]}}